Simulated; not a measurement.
{"formula": "Fe2Ni", "space_group": "C2/m", "property": "plasma frequency and Fermi velocity", "method": {"name": "r²SCAN", "program": "The DFT code and BoltzTraP2 26.3.1", "known_error": "In our tests on 28 metals, its plasma frequencies missed the measured ones by 13% in the median and were mostly too high, most of all in the magnets Fe and FeSn, at 1.7 and 2.6 times the measured."}, "notes": ["BoltzTraP2 interpolated the bands from 7669 irreducible k-points. The sums over the Fermi surface are at 300 K, without spin–orbit coupling. The plasma frequency is Drude's, unscreened. All electrons are taken to have one mean free path λ, which isn't calculated. Correlations that make electrons heavier are left out.", "These are the figures of the magnetic order that is given, and can change much with that order.", "The remaining notes are on the crystal's structure and ground state.", "r²SCAN puts the magnetic metals Cr, Fe and Co too low in energy beside many of their compounds, so one that has been made can seem unstable, most of all where that element is among its competing phases.", "r²SCAN can give a metal moments that are too large, or that the real one lacks, and can choose the wrong order."], "caution": "The crystal's structure or ground state is in some doubt; see the notes after the results.", "values": {"plasma_frequency_eV": 6.35, "rms_fermi_velocity_1e5_m_per_s": 4.67, "resistivity_times_mean_free_path_1e-16_ohm_m2": 8.96, "lowest_plasma_frequency_eV": 6.17, "highest_plasma_frequency_eV": 6.5, "resistivity_times_mean_free_path_along_best_axis_1e-16_ohm_m2": 7.33, "resistivity_times_mean_free_path_along_worst_axis_1e-16_ohm_m2": 10.4, "spin_polarisation_of_current_percent": 80}, "structure": {"cell": {"a": 8.916, "b": 2.885, "c": 5.646, "beta": 108.36}, "sites": [["Fe", "2a", 0, 0, 0], ["Fe", "2c", 0, 0, 0.5], ["Fe", "4i", 0.3322, 0, 0.1691], ["Ni", "4i", 0.3378, 0, 0.6717]], "relaxed_in": "r²SCAN", "starting_structure": "a calculated one from the Alexandria database"}, "ground_state": {"method": "r²SCAN", "program": "dft", "energy_above_hull_meV_per_atom": 47, "magnetic_order": "ferromagnetic"}, "notes_on_the_results": {"notes": ["The plasma frequency is 6.50 eV along b, 6.36 at 17° from the normal to the bc plane and 6.17 at 17° from c, with a root mean square of 6.35.", "The resistivity times λ is 7.33 × 10⁻¹⁶ Ω m² along b, 9.75 at 7° from the normal to the bc plane and 10.4 at 7° from c, with a harmonic mean of 8.96.", "The mean plasma frequency is 6.02 eV for the majority spin and 2.02 eV for the minority spin, which add in squares. In these sums the two spins have 0.14 and 0.67 states per eV and atom, with root-mean-square velocities of 10.8 and 1.63 × 10⁵ m/s. With one relaxation time, the current's spin polarisation is 80%, in favour of the majority spin.", "The remaining notes are on the crystal's structure and ground state.", "The crystal's relaxation moved far from the starting structure.", "Another structure of this formula, one from Alexandria in space group Cmcm, lies 10 meV per atom below the crystal."]}, "run_times": {"this_property": ["r²SCAN single point with band energies, 25 runs (6 atoms, 1,600 k-points, spin-polarised): from 21 s (bands at 547 k-points) to 46 s (bands at 476 k-points) on 16 vCPUs (AMD EPYC), summing to 12 min.", "BoltzTraP2, band interpolation and Boltzmann transport, 3 runs (6 atoms, 12 bands): from 23 s (314 irreducible k-points) to 51 s (2,378 irreducible k-points) on 4 vCPUs (AMD EPYC), summing to 1.7 min.", "BoltzTraP2, band interpolation and Boltzmann transport (6 atoms, 12 bands, 7,669 irreducible k-points): 3.7 min on 32 vCPUs (AMD EPYC).", "Together these used 5.4 vCPU-hours."]}}